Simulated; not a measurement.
{"property": "formation energy and charge levels of a defect in a 2D semiconductor or insulator", "host": "monolayer WSe₂ (2H) under 2% biaxial compression", "formula": "WSe2", "defect": "the atoms of CH on a site of Se", "symbol": "CH_Se", "series": ["Groups on a site of Se, in monolayer WSe₂ under 2% biaxial compression, with what is put in changing", "CH_Se in monolayer WSe₂, with the biaxial strain changing"], "method": "Plane-wave PAW DFT in our DFT code, on a free-standing monolayer that repeats only in its plane, with no symmetry and no vibrations. r²SCAN+rVV10 made 72 rough relaxations in a cell of 48 sites at one k-point, from different sites, remade bonds, random moves and net spins, and from the lowest neutral shapes among 120 relaxations in a learned potential. The search had no starts from the learned potential PET-MAD. In 3,051 other cases its starts gave a neutral form over 0.1 eV (4% of a typical gap) below the other first starts' in 1.0%, and such a form of another defect in 2.4%. That test covered only neutral states. r²SCAN+rVV10 relaxed the lowest few at each charge in the main cell of 108 sites at Γ, and HSE06, which has no dispersion here, relaxed the lowest few of those, and each charge's shape at the next. r²SCAN+rVV10 also tried HSE06's lowest. rev-vdW-DF2 relaxed only r²SCAN+rVV10's lowest, or failing that HSE06's. Each of these three functionals has its own lattice, which is strained and held. Forces were brought under 0.025 eV/Å. The charges from −2 to +2 were tried. The screened hybrid is a single point on HSE06's structure. It is r²SCAN with a share of exact exchange that follows the sheet's calculated screening, from 7% at short range to 100% at long range. Spin–orbit coupling is only in the values that name it, which are single points with any moment along the normal. Each listed charge's lowest state in the main cell was tested by our DFT code's search for lower electronic states. A charged cell is corrected to a lone defect by our own form of the dielectric-slab correction (after Komsa and others, Phys. Rev. X 4, 031044), with r²SCAN+rVV10's static polarisabilities and the far atoms' potentials.", "lab_check_and_known_error": "This kind missed its lab check for levels, sites and ionisation energies, and passed it for the type of doping. The levels were measured by tunnelling in Mo and W dichalcogenides on substrates, while these sheets are free, and are themselves uncertain by 0.1 to 0.35 eV. With spin–orbit shifts added, HSE06's one-electron levels missed 21 measured depths by 0.30 eV on average (14% of the gap, against a mark of 10%), mostly by being shallower, and ordered 87% of clearly different pairs rightly. Its charge transition levels missed 12 by 0.29 eV (15%), the screened hybrid's by 0.27 (14%), and both ordered only 55% rightly. HSE06 had the measured type of doping in 24 of 26 cases, and the site, shape or spin in 10 of 14, some of them measured on thicker crystals, and two hosts' ionisation energies missed by 3% on average. Before doubtful measurements were set aside those were 25 of 29, 10 of 15 and, for three hosts, 6%. No formation energy was checked against a measurement. In r²SCAN+rVV10, and mostly in Mo and W dichalcogenides, a cell about twice as large moved formation energies and levels by 0.02 eV on average (under 1% of the mean energy or gap), though a shallow carrier's can move by 0.2. In that functional VASP repeated 49 formation energies to 0.02 eV on average (0.7% of their mean size), and 99 levels to under 0.01 eV (0.3% of the gap). In 59 cases from across this kind, a search with three times the starts found an HSE06 state that was over 0.1 eV lower (4% of a typical gap) at 10 of 195 charges, by up to 0.85 eV, though at none in a Mo or W dichalcogenide.", "definitions": "A defect counts as named while its guests stay near their sites and no other atom leaves its own by most of a bond. Other defects of the same atoms, such as swaps, weren't searched in full. Charge transition levels are thermodynamic, between the lowest shapes and spins found at each charge, and include the weakly screened energy of charging a sheet in vacuum. Of the band gaps, only the screened hybrid's and G₀W₀'s have that energy too, so a level just beyond another method's edge (a negative depth) can be inside a free sheet's gap. The screened hybrid's depths can be a few tenths of an eV too large, as its gap is mostly wider than G₀W₀'s and lacks spin–orbit coupling. A substrate or a dielectric would narrow the gap, and make donors and acceptors shallower. A carrier spreads over the cell if its mean weight on the outer half of the atoms is over 60% of that on all. A charge that is only such a carrier isn't counted, and a method that doesn't hold a charge has no value for its levels. A defect that is positive at mid-gap acts as a donor, and one that is negative as an acceptor, while a neutral one may still be a deep trap. There two charges are given where a level lies within 0.1 eV, and a neutral defect's spread carrier counts as given up. The screening length is 2π times the in-plane polarisability. One-electron levels are Kohn–Sham eigenvalues above that method's valence band, aligned by the far atoms with no charge correction. They're among the ten bands on either side of the last filled one, less those that spread over the cell. Without spin or spin–orbit coupling each holds two electrons. HSE06's solid reservoirs have r²SCAN+rVV10's cells, which are scaled to its own minimum unless they hold layers, chains or molecules. In a limit that is rich in one of the host's elements, the monolayer sets the other's, and no further compound is considered. A method in which the monolayer is unstable against its elements has no such limits. Heights count from the bent sheet, and nearest atoms are in Å from the defect's middle, with z along the normal. Moments are Hirshfeld's. A small v is a vacancy.", "notes": ["At the charge +2, r²SCAN+rVV10 didn't hold a further hole at the defect.", "At the charge +1, HSE06 didn't hold a further hole at the defect.", "At the charge -2, r²SCAN+rVV10 didn't hold a further electron at the defect."], "host_values": {"lattice_constants_Å": {"HSE06": [3.221], "r²SCAN+rVV10": [3.233], "rev-vdW-DF2": [3.238]}, "bonds_in_HSE06_Å": {"W–Se": [2.51]}, "band_gap_eV": {"HSE06": 2.15, "screened hybrid": 2.67, "r²SCAN+rVV10": 1.77, "rev-vdW-DF2": 1.55, "r²SCAN+rVV10 with spin–orbit coupling": 1.42}, "valence_band_from_the_vacuum_eV": {"HSE06": -5.4, "screened hybrid": -5.7, "r²SCAN+rVV10": -5.26, "rev-vdW-DF2": -5.24, "r²SCAN+rVV10 with spin–orbit coupling": -5.03}, "static_screening_length_in_r²SCAN+rVV10_Å": 43.5, "formation_energy_eV_per_formula_unit": {"HSE06": -1.9, "r²SCAN+rVV10": -1.58, "rev-vdW-DF2": -1.44}}, "formation_energy_when_neutral_eV": {"caution": "Some of these results are doubtful; see the notes after them.", "from graphite, H₂ gas and solid Se (P3_121)": {"HSE06": 2.05, "r²SCAN+rVV10": 1.82, "rev-vdW-DF2": 1.72}, "on the two limits": "They are lower bounds, since a guest's own compounds with the host's elements may form first, which can raise them by several eV.", "W-rich, with C from graphite and H from H₂ gas": {"HSE06": 1.1, "r²SCAN+rVV10": 1.03, "rev-vdW-DF2": 0.99}, "Se-rich, with C from graphite and H from H₂ gas": {"HSE06": 2.05, "r²SCAN+rVV10": 1.82, "rev-vdW-DF2": 1.72}, "notes_on_the_results": {"caution": ["The defect overlaps its images, so this value depends on the cell's size. In r²SCAN+rVV10 it moves by +0.15 eV from Γ to the zone's boundary. In r²SCAN+rVV10 and rev-vdW-DF2 a carrier spreads over the cell, unlike in HSE06."]}}, "charge_with_the_Fermi_level_at_mid_gap": {"HSE06": "-1", "screened hybrid": "-1", "r²SCAN+rVV10": "-1", "rev-vdW-DF2": "-1"}, "charges_stable_within_the_gap": {"HSE06": [0, -1], "screened hybrid": [0, -1]}, "charge_transition_levels": [{"transition": "(0/-1)", "caution": "Some of these results are doubtful; see the notes after them.", "from_the_vacuum_eV": {"HSE06": -4.9, "screened hybrid": -4.89, "r²SCAN+rVV10": -4.82, "rev-vdW-DF2": -4.81, "r²SCAN+rVV10 with spin–orbit coupling": -4.62}, "above_the_valence_band_eV": {"HSE06": 0.5, "screened hybrid": 0.81, "r²SCAN+rVV10": 0.44, "rev-vdW-DF2": 0.43, "r²SCAN+rVV10 with spin–orbit coupling": 0.41}, "below_the_conduction_band_eV": {"HSE06": 1.65, "screened hybrid": 1.86, "r²SCAN+rVV10": 1.33, "rev-vdW-DF2": 1.12, "r²SCAN+rVV10 with spin–orbit coupling": 1.01}, "notes_on_the_results": {"caution": ["The defect overlaps its images, so this value depends on the cell's size. In r²SCAN+rVV10 it moves by -0.15 eV from Γ to the zone's boundary. In r²SCAN+rVV10, rev-vdW-DF2 and r²SCAN+rVV10 with spin–orbit coupling a carrier spreads over the cell, unlike in HSE06."]}}], "agreement_of_the_methods": "HSE06, r²SCAN+rVV10 and rev-vdW-DF2 agree on the sign of the formation energy from the elements, and span 0.33 eV, or 16% of the largest. HSE06, screened hybrid, r²SCAN+rVV10 and rev-vdW-DF2 agree on its charge at mid-gap. From the vacuum, the 4 functionals' (0/-1) levels span 0.09 eV, or 4% of HSE06's gap.", "states": [{"charge": 0, "method": "HSE06", "net_spin_μB": 1, "structure": "One C lies 0.62 Å inwards from a site of Se, with 1 H at 1.09 Å and 3 W at 2.09 and 2.12 (×2) Å. One H lies 0.47 Å outwards from a site of Se, with 1 C at 1.09 Å.", "largest_moments_μB": ["W 0.09", "W 0.08", "W 0.06"], "Bader_charges_e": ["C -1.01", "H +0.03"], "one_electron_levels_in_the_gap_eV": {"HSE06": ["0.28: down, empty, 69% on W, 28% on Se"], "r²SCAN+rVV10 with spin–orbit coupling": []}, "nearest_atoms": ["C 0.00 0.00 0.99", "H 0.00 0.00 2.08", "W -1.53 0.90 -0.12", "W 0.04 -1.79 -0.12", "W 1.57 0.88 -0.13", "Se 0.01 0.00 -1.90", "Se 1.58 2.71 1.60", "Se -1.55 -2.71 1.60", "Se 3.15 0.00 1.61", "Se -3.13 0.01 1.61", "Se -1.56 2.72 1.62", "Se 1.58 -2.72 1.62", "W 3.21 -1.85 -0.07", "W 0.00 3.72 -0.06", "W -3.22 -1.86 -0.06"]}, {"charge": -1, "method": "HSE06", "net_spin_μB": 0, "structure": "One C lies 0.62 Å inwards from a site of Se, with 1 H at 1.09 Å and 3 W at 2.10 Å. One H lies 0.47 Å outwards from a site of Se, with 1 C at 1.09 Å.", "Bader_charges_e": ["C -1.01", "H +0.02"], "one_electron_levels_in_the_gap_eV": {"HSE06": [], "r²SCAN+rVV10 with spin–orbit coupling": []}, "charge_correction_eV": 0.77, "nearest_atoms": ["C 0.00 0.00 0.99", "H 0.00 0.00 2.07", "W 0.00 -1.78 -0.13", "W 1.55 0.89 -0.13", "W -1.54 0.89 -0.13", "Se 0.00 0.00 -1.90", "Se -1.56 -2.71 1.60", "Se -1.57 2.71 1.60", "Se 1.57 -2.71 1.61", "Se 3.13 0.00 1.61", "Se 1.57 2.71 1.61", "Se -3.13 0.00 1.60", "W 0.00 3.72 -0.07", "W 3.22 -1.86 -0.07", "W -3.22 -1.86 -0.07"]}], "lowest_neutral_shapes_of_the_search": [{"method": "r²SCAN+rVV10, roughly, in the small cell", "above_the_lowest_eV": 0.0, "net_spin_μB": 1, "structure": "One C lies 0.61 Å inwards from a site of Se, with 1 H at 1.09 Å and 3 W at 2.09 and 2.12 (×2) Å. One H lies 0.48 Å outwards from a site of Se, with 1 C at 1.09 Å."}, {"method": "r²SCAN+rVV10, roughly, in the small cell", "above_the_lowest_eV": 1.62, "net_spin_μB": 1, "structure": "One C lies 0.73 Å inwards from a site of Se, with 3 W at 2.02 and 2.05 (×2) Å. One H lies 0.11 Å from the sheet's middle plane, in a hollow, with 3 W at 1.87 Å."}], "run_times": ["r²SCAN+rVV10 single point in our DFT code (48 atoms): 22 s on 4 vCPUs (AMD EPYC).", "r²SCAN+rVV10 rough relaxations of the search, up to eight in turn, in our DFT code, 14 runs (49 atoms): 78 to 1,714 s each on 4 vCPUs (AMD EPYC 9755).", "relaxations with a learned potential, and not DFT (49 atoms): 6 s on one shared H100.", "r²SCAN+rVV10 single point in our DFT code, 4 runs (108 to 109 atoms): 49 to 218 s each on 16 vCPUs (AMD EPYC, AMD EPYC 9755, Intel Xeon 6975P-C).", "r²SCAN+rVV10 relaxation in our DFT code, 5 runs (109 atoms): 117 to 447 s each on 16 vCPUs (AMD EPYC 9755, Intel Xeon 6975P-C).", "HSE06 single point in our DFT code (108 atoms): 577 s on 16 vCPUs (AMD EPYC 9755).", "HSE06 relaxation in our DFT code, 3 runs (109 atoms): 16 to 41 s each on one H100.", "HSE06 search for a lower electronic state in our DFT code, 2 runs (109 atoms): 70 to 77 s each on one H100.", "r²SCAN+rVV10 search for a lower electronic state in our DFT code, 2 runs (109 atoms): 530 to 1,051 s each on 16 vCPUs (AMD EPYC 9755, Intel Xeon 6975P-C).", "screened hybrid single point in our DFT code (108 atoms): 33 s on one H100.", "screened hybrid single point with a search for a lower electronic state in our DFT code, 2 runs (109 atoms): 63 to 176 s each on one H100.", "rev-vdW-DF2 single point in our DFT code (108 atoms): 48 s on 16 vCPUs (Intel Xeon).", "rev-vdW-DF2 relaxation with a search for a lower electronic state in our DFT code, 2 runs (109 atoms): 154 to 568 s each on 16 vCPUs (AMD EPYC 9755).", "r²SCAN+rVV10 spin–orbit single point in our DFT code (108 atoms): 20 s on one H100.", "r²SCAN+rVV10 spin–orbit single point with a search for a lower electronic state in our DFT code, 2 runs (109 atoms): 33 to 54 s each on one H100."]}